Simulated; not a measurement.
{"step": "MoF6* → MoF5* + F*", "covered_by": "NH*, 12 in the cell, or 10.8 a nm²", "face": "Mo(321)", "about": "Part of a network of reactions for the thermal atomic layer deposition of Mo on itself. The slab was cut from the crystal at rev-vdW-DF2's lattice (a = 3.149 Å), and is 8.2 Å thick, with its lowest 45% of atoms held. It has narrow (110) terraces, between close-packed steps. In rev-vdW-DF2's tests of this slab with Cl, CO and an adatom, a finer k-mesh than the energies' moved an energy of adsorption by up to 0.02 eV (0.9%), a wider cell (where the site was the same) by 0.010 eV (0.5%), and more held layers by 0.007 eV (0.4%), where the percentages are of those energies' mean size.", "method": "Plane-wave PAW DFT in our DFT code. rev-vdW-DF2 made the structures and vibrations, from starts that learned potentials proposed, and r²SCAN+rVV10, optB88-vdW and RPBE are single points on those structures. optB88-vdW is close kin to rev-vdW-DF2, so their agreement shows little. RPBE has no dispersion, so it binds large fragments too weakly, to the slab and to each other. A star marks what is adsorbed. Energies are electronic, with no zero-point energy unless they say so. PET-MAD ran with D3 dispersion. The slab is Mo66, with its lowest 30 atoms held, in a cell of 1.11 nm² by 25 Å, with a dipole correction. Its k-mesh is 2×2 shifted for structures and 3×3 for energies, which are extrapolated from a Gaussian smearing of 0.2 eV. Each energy had a search for lower electronic states. rev-vdW-DF2's also tested for a magnet, and the other methods have spin only where it found one. In a bond or a structure the slab's atoms are marked (s) and the layer's (l), and z is from the slab's highest atom under the layer alone. Atoms count as bonded within 1.22 times the sum of their covalent radii plus 0.1 Å, and hollows of different stacking aren't told apart. Wavenumbers are with the slab held still, so by the reduced mass the stretch of a bond to one of its atoms is too low, by up to about half where that atom is much the lighter. The layer is held still too, so the stretch of a heavy atom's bond to one of its light atoms can be several times too low. The layer's copies are spectators, and whatever the equation names is added to them. Every structure has that same count, which stay whole on the slab but are arranged anew, and its energy is taken against the layer alone, as its own search arranged it, which needn't be the lowest way. What is added can squeeze the spectators into the rest of a small cell, which can cost more than on a wide face at this coverage. Only a metal atom that is added, bare or in a complex, may bond to spectators, and not if one of its ligands is their like. Any other bond to one counts as another species, and so as another step. Whether such a layer would form, or last at a process's temperature, isn't tested here. Each reactant and product is at its lowest found, in a cell of its own with the whole layer. But MoF6* was sought by landing the free molecule, so a lower form may lie behind a barrier. A path may pass through such a form, and the values still count from the given one.", "the_layer_alone_in_rev-vdW-DF2": {"copies_by_their_bonds": {"N to 3 Mo": 12}}, "search": "The learned potential PET-MAD began 18 scans and 40 guesses with the bonds half made, tried tops in 80 further arrangements of the spectators, and refined the lowest. DFT tried 2 of its lowest paths, and a lower one may exist. Moves between sites, of the spectators too, are taken to be faster than the step.", "known_errors": ["Against 15 barriers of small molecules on Ru, Rh, Ir and NiAl, derived from measurements (three are those of functionals that match molecular beams, one of them RPBE), the mean absolute error was 0.41 eV (46% of the mean size) in rev-vdW-DF2, 0.50 (55%) in r²SCAN+rVV10, 0.35 (39%) in optB88-vdW and 0.16 (18%) in RPBE. On average rev-vdW-DF2 put the 7 from the gas 0.56 eV (77%) too low, the 5 splittings on the surface 0.29 eV (31%) too low and the 3 recombinations 0.28 eV (22%) too high. In rev-vdW-DF2, 29 differences between them of over 0.2 eV (0.87 on average) were 58% off, and 86% had the right sign. So rev-vdW-DF2 missed our pass mark (0.2 eV and 25%, with differences under 50% off and 85% right in sign). RPBE met it. Trends between faces are barely tested. No measured case had a halogen, a precursor or a large ligand, or was on Mo or a silicide.", "In all 26 whole reactions that were checked against tabulated enthalpies (of metal halides, carbonyls and RuO₄), all four methods put the way from the gaseous precursor to the film too far uphill, by a mean 1.6 to 1.9 eV a molecule (47% to 57% of the mean size). Their spread doesn't show this error, and how it's shared among the steps is unknown.", "That check is of clean faces. Among spectators only two values were checked, water's binding among O on Ru and CO's barrier to burning among O on Rh (with 0.44 of a layer, against the measured 0.5), and the mean absolute error was 0.18 eV (20% of the mean size) in rev-vdW-DF2, 0.33 (37%) in r²SCAN+rVV10, 0.18 (21%) in optB88-vdW and 0.27 (30%) in RPBE. These are too few for a pass.", "A lower arrangement may exist. A fragment that is no step's reactant has seldom had such a start.", "Of 161 random states and tops on covered faces, a search twice as long from another seed found one lower by over 0.1 eV for 29 (18%), by 1.12 eV at most, and only a higher one for 25. It found one for 1 of the 2 that had none.", "In 14 random cases with no spin in the narrower cells, VASP's r²SCAN+rVV10 gave the saddles' heights over their two ends within 0.008 eV of this program's on average (1.0% of their mean size), and 0.04 eV at worst."], "outcome": "The top is a saddle that was converged on DFT's forces, with a negative curvature along its mode. DFT relaxations from its two sides gave the structures before and after it. Those could stop at 0.05 eV/Å, so either may be a shelf and no true minimum.", "top_above_the_reactants_eV": {"covered": {"rev-vdW-DF2": 1.06, "r²SCAN+rVV10": 1.19, "optB88-vdW": 1.23, "RPBE": 1.97, "range": "0.91 eV, 67% of their mean size (0.17 eV without RPBE)"}}, "top_above_the_free_molecule_eV": {"covered": {"rev-vdW-DF2": -1.45, "r²SCAN+rVV10": -2.03, "optB88-vdW": -1.53, "RPBE": 0.22, "range": "2.25 eV, 172% of their mean size (0.58 eV without RPBE)", "signs": "differ, but only by RPBE's"}}, "entrance": "PET-MAD pressed the molecule through the layer onto the slab and lifted it off in several ways, and DFT relaxed only the highest point of the lowest one or two, with the height of its centre held and springs that keep its bonds from stretching far, which can raise it. A point whose layer then moved by over 0.8 Å is passed over, so the easiest way in may be lower. It lay 4.1 Å from the slab, and at -1.39 eV against the free molecule in rev-vdW-DF2. So no clear barrier over the gas was seen, but the potential may hide one further in.", "rates": {"about": "By transition-state theory, at kT/h over the highest in free energy of the top and the two sides, with no tunnelling, diffusion or count of equivalent paths. Where two fragments meet, a constant is per site, and is to be multiplied by both coverages. The adsorbate's atoms vibrate harmonically on a rigid slab, with imaginary modes and those under 50 cm⁻¹ raised to that, which understates the entropy of what is loosely bound. They leave out the layer's own vibrations and the entropy of its arrangements. The products apart have no energy here, so no rise to them is counted.", "°C": [200, 300, 400], "forward": {"rev-vdW-DF2_zero_point_change_to_the_top_eV": 0.02, "rev-vdW-DF2_prefactor_over_the_top_at_300_°C_per_s": "1.4e+11", "log10_rate_constant_per_s": {"rev-vdW-DF2": [-0.3, 1.6, 3.0], "r²SCAN+rVV10": [-1.7, 0.5, 2.1], "optB88-vdW": [-2.2, 0.1, 1.7], "RPBE": [-10.1, -6.4, -3.8], "range": [9.8, 8.0, 6.8], "range_without_RPBE": [1.9, 1.5, 1.3]}}, "from_the_gas": {"about": "Of an ideal gas that is trapped at every collision, and then either leaves or takes this step, on 15 sites a nm². It assumes a free way to where the path begins, which may be a ready hole in the layer, so the real chance may be orders of magnitude lower.", "collisions_per_site_and_s_at_10_Pa": [5600.0, 5100.0, 4700.0], "log10_chance_per_collision_if_the_way_in_is_free": {"rev-vdW-DF2": [0.0, 0.0, 0.0], "r²SCAN+rVV10": [0.0, 0.0, 0.0], "optB88-vdW": [0.0, 0.0, 0.0], "RPBE": [-7.2, -6.6, -6.2], "range": [7.2, 6.6, 6.2], "range_without_RPBE": [0.0, 0.0, 0.0]}}}, "in_rev-vdW-DF2": {"apart": {"MoF6*": "F to 1 Mo (×2)"}, "along_the_path": {"before": {"eV_against_the_top_on_the_structures_mesh": -0.26, "parting_Mo1–F5_Å": 2.23, "bonded": "Mo to 2 Mo; F to 2 Mo (×2); F to 1 Mo"}, "top": {"eV_against_the_top_on_the_structures_mesh": 0.0, "parting_Mo1–F5_Å": 2.79, "bonded": "Mo to 3 Mo; F to 2 Mo (×2)"}, "after": {"eV_against_the_top_on_the_structures_mesh": -0.56, "parting_Mo1–F5_Å": 3.3, "bonded": "Mo to 3 Mo; F to 2 Mo (×2); Mo to a spectator's N"}}, "at_the_top": {"bonds_to_the_slab_Å": {"Mo1–Mo(s)": [2.64, 3.25, 3.46], "F5–Mo(s)": [2.1, 2.14], "F7–Mo(s)": [2.13, 2.15]}, "own_bonds_Å": {"Mo1–F2": 1.92, "Mo1–F3": 1.88, "Mo1–F4": 1.91, "Mo1–F6": 1.97, "Mo1–F7": 2.52}, "bader_charge_e": -1.92, "bader_charges_e": {"Mo1": 1.96, "F2": -0.62, "F3": -0.57, "F4": -0.62, "F5": -0.68, "F6": -0.69, "F7": -0.69}, "work_function_eV": {"the_layer_alone": 2.74, "with_it": 4.81}, "wavenumbers_cm-1": "10i 56 88 95 126 145 170 196 220 239 271 281 304 328 334 398 419 439 532 569 621", "to_the_nearest_spectators_Å": ["F2–H(l) 1.73", "F6–H(l) 1.76", "F4–H(l) 1.80"], "structure_Å": "Mo1 0.00 0.00 2.13; F2 0.74 -1.63 2.82; F3 1.10 0.76 3.45; F4 -1.49 0.95 2.86; F5 2.68 0.41 1.49; F6 -1.47 -1.27 1.80; F7 0.50 2.41 1.60; Mo(s) -1.55 0.52 -0.91; Mo(s) 0.55 -1.22 -0.83; Mo(s) 1.23 1.11 0.08; Mo(s) 3.37 -0.82 -0.06; Mo(s) -0.81 3.03 0.01; H(l) 1.65 -2.27 1.50; H(l) -1.68 -2.64 0.71; H(l) -2.51 1.57 1.51"}}, "notes": ["On the clean face's lowest proposed path DFT found no saddle, as it only falls towards the products, so there is no top to compare.", "Past the top further bonds part, to give MoF4* + 2 F*, so the path doesn't end at the equation's products."], "run_times": ["a search for a fragment's layers with the learned potential PET-MAD (114 atoms): 2,376 s on 16 vCPUs (AMD EPYC).", "anneals by molecular dynamics, and relaxations with a learned potential, and not DFT (90 atoms): 129 s on one shared H100.", "relaxations with a learned potential, and not DFT (90 atoms): 1 s on one shared H100.", "rev-vdW-DF2 relaxation of a slab in our DFT code, 3 runs (90 atoms): 110 to 352 s each on 16 vCPUs (AMD EPYC, Intel Xeon).", "rev-vdW-DF2 single point on a slab in our DFT code, with a search for lower electronic states, 3 runs (90 to 97 atoms): 76 to 699 s each on 16 vCPUs (AMD EPYC, Intel Xeon).", "a search for a fragment's poses with the learned potential PET-MAD (73 atoms): 2,243 s on 16 vCPUs (Intel Xeon).", "a search for a step's saddles with the learned potential PET-MAD, 2 runs (73 to 97 atoms): 1,289 to 2,272 s each on 16 vCPUs (AMD EPYC, Intel Xeon).", "a search for a fragment's poses among spectators with the learned potential PET-MAD (97 atoms): 1,026 s on 16 vCPUs (AMD EPYC).", "rev-vdW-DF2 search for a saddle and its ends in our DFT code, with the learned potential PET-MAD choosing the steps (97 atoms): 2,101 s on 16 vCPUs (AMD EPYC).", "r²SCAN+rVV10 single point on a slab in our DFT code, with a search for lower electronic states, 2 runs (90 to 97 atoms): 197 to 413 s each on 16 vCPUs (AMD EPYC).", "optB88-vdW single point on a slab in our DFT code, with a search for lower electronic states, 2 runs (90 to 97 atoms): 64 to 70 s each on 16 vCPUs (AMD EPYC).", "RPBE single point on a slab in our DFT code, with a search for lower electronic states, 2 runs (90 to 97 atoms): 50 to 57 s each on 16 vCPUs (AMD EPYC).", "rev-vdW-DF2 force constants of an adsorbate by finite differences in our DFT code, 2 runs (97 atoms): 371 to 1,491 s each on 16 vCPUs (AMD EPYC, Intel Xeon)."]}